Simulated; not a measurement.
{"formula": "Sn3N4", "space_group": "Fd-3m", "property": "surface energy and band edges", "of": {"face": "(1 1 1)", "terminations": ["Sn, with Sn at 0.65 Å and 3 N at 1.35 Å beneath it as cut", "Sn, with 3 N at 0.70 Å beneath it as cut"]}, "method": {"name": "r²SCAN on a slab, with HSE06 for the band edges that are marked so", "program": "dft", "known_error": "We haven't tested such a face's values against measurement."}, "notes": ["The surface stress is rough: in our test on one face of a metal, it went from 0.8 to 1.9 N/m with the mesh and the thickness.", "The cut breaks 14.1 Sn–N (2.10 to 2.18 Å) bonds per nm², for the two new faces together.", "The slab's two sides differ, so its energy and stress are their means, and any pair of numbers is in the order of the terminations.", "The slab is bare and stoichiometric. A learned potential (PET-OMat) chose its cut and starting positions, from which r²SCAN relaxed it, with its middle held. A reconstruction may have been missed.", "The values leave out spin–orbit coupling."], "caution": "Some of these results are doubtful; see the notes after them.", "values": {"mean_surface_energy_J_per_m2": 2.22, "ionisation_energy_eV": null, "electron_affinity_eV": null, "mean_tensile_surface_stress_averaged_over_directions_N_per_m": -1.2, "outer_atoms_move_out_from_slab_middle_A": [{"Sn": 0.21}, {"Sn": -0.41}]}, "structure": {"origin_choice": 2, "cell": {"a": 9.037}, "sites": [["Sn", "8a", 0.125, 0.125, 0.125], ["Sn", "16d", 0.5, 0.5, 0.5], ["N", "32e", 0.259, 0.259, 0.259]], "relaxed_in": "r²SCAN", "starting_structure": "a calculated one from the Materials Project", "slab": {"atoms": 42, "thickness_A": 15.7, "surface_cell": {"a": 6.39, "b": 6.39, "gamma": 120.0}}}, "ground_state": {"method": "r²SCAN", "program": "dft", "energy_above_hull_meV_per_atom": 89, "magnetic_order": "none"}, "notes_on_the_results": {"notes": ["Once relaxed, the slab seems to have an electric field inside, which tilts its levels from one face to the other. So its levels are unreliable, and aren't given as values.", "The slab has no gap, because its faces have states of their own or charge passes between them. Moments or a larger reconstruction could open a gap and lower the energy.", "Another cut of this face gives 2.16 J/m².", "The remaining notes are on the crystal's structure and ground state.", "At its size, the gap in r²SCAN is typically 20 to 40% too narrow, by our tests, and can be under half the real one."]}, "run_times": {"this_property": ["The learned potential PET-OMat, first guess at the structure, which DFT may not use (14 atoms): 11 s on 4 vCPUs (AMD EPYC).", "The learned potential PET-OMat, screening and relaxations of candidate slabs, 3 runs (at most 128 atoms): from 2.3 min (1 face) to 9.5 min (8 faces) on 16 vCPUs (AMD EPYC), summing to 18 min.", "r²SCAN relaxation in a fixed cell, 3 runs (84 atoms, cell with vacuum): from 45 s (9 k-points, 7 steps) to 3.9 min (8 k-points, 16 steps) on 16 vCPUs, summing to 5.6 min.", "r²SCAN single point, 4 runs: from 15 s (14 atoms, 190 k-points) to 80 s (84 atoms, 10 k-points, cell with vacuum) on 16 vCPUs, summing to 3.4 min.", "r²SCAN relaxation in a fixed cell, 11 runs (cell with vacuum): from 16 s (28 atoms, 16 k-points, 5 steps) to 6.7 min (140 atoms, 18 k-points, 7 steps) on 16 vCPUs (AMD EPYC), summing to 23 min.", "r²SCAN single point, 21 runs: from 14 s (28 atoms, 120 k-points) to 7.2 min (140 atoms, 45 k-points, cell with vacuum) on 16 vCPUs (AMD EPYC), summing to 36 min.", "r²SCAN single point, 5 runs: from 13 s (14 atoms, 175 k-points) to 63 s (14 atoms, 1,215 k-points) on 4 vCPUs (AMD EPYC), summing to 2.6 min.", "r²SCAN single point with band energies (126 atoms, 10 k-points, bands at 14 k-points, cell with vacuum): 4.4 min on 16 vCPUs (AMD EPYC).", "r²SCAN single point with band energies (14 atoms, 5×5×5 k-mesh, bands at 1 k-point): 7 s on 4 vCPUs (AMD EPYC).", "HSE06 single point with band energies (14 atoms, 5×5×5 k-mesh, bands at 1 k-point): 16 s on 16 vCPUs (AMD EPYC).", "HSE06 single point, 5 runs (cell with vacuum): from 69 s (28 atoms, 16 k-points) to 8.4 min (84 atoms, 8 k-points) on 16 vCPUs (AMD EPYC), summing to 28 min.", "Together these used 32 vCPU-hours.", "These runs were for 6 cuts of its faces together."]}}